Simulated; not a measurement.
{"formula": "SrAgMnTe3", "space_group": "P2_1/m", "property": "Bader charges", "method": {"name": "r²SCAN+rVV10, with Bader's analysis of the density", "program": "our DFT code", "known_error": "In our tests on over 100 crystals, our DFT code's and VASP's mean charges of an element differed by 0.01 e in the median, and by about 0.3 e at most, in perchlorates, where our DFT code's match a calculation with all the electrons."}, "notes": ["Sites are numbered by element in the order of the structure's list, and are given only where an element's atoms differ by 0.05 e or more.", "A Bader charge is not an oxidation state: in a salt it's usually smaller, and in an alloy it also counts how the atoms share the space.", "Our own script averages the atoms' charges, and gives any maximum of the density on a bond between two like atoms of a non-metal or metalloid to those atoms.", "Electrons between the atoms, as in an electride, count as an atom's unless the density has a maximum there.", "The values leave out spin–orbit coupling.", "The remaining notes are on the crystal's structure and ground state.", "r²SCAN+rVV10 can give a metal moments that are too large, or that the real one lacks, and can choose the wrong order."], "values": {"mean_charges_e": {"Ag": 0.03, "Sr": 1.46, "Mn": 0.99, "Te": -0.83}, "charges_of_unlike_sites_e": {"Te1": -0.87, "Te2": -0.86, "Te3": -0.76}, "mean_basin_volumes_Å3": {"Ag": 20.4, "Sr": 20.0, "Mn": 13.5, "Te": 37.5}}, "structure": {"cell": {"a": 8.185, "b": 4.324, "c": 9.764, "beta": 105.71}, "sites": [["Ag", "2e", 0.0782, 0.25, 0.0897], ["Sr", "2e", 0.2121, 0.25, 0.7675], ["Mn", "2e", 0.6787, 0.25, 0.6591], ["Te", "2e", 0.1037, 0.25, 0.3819], ["Te", "2e", 0.5613, 0.25, 0.3631], ["Te", "2e", 0.7137, 0.25, 0.9557]], "relaxed_in": "r²SCAN+rVV10", "starting_structure": "a calculated one from the Open Quantum Materials Database"}, "ground_state": {"method": "r²SCAN+rVV10", "program": "our DFT code", "energy_above_hull_meV_per_atom": 76, "magnetic_order": "ferromagnetic"}, "run_times": {"this_property": ["Our DFT code, r²SCAN+rVV10 single point with Bader charges (12 atoms, 336 k-points, spin-polarised): 1.8 min on 16 vCPUs (AMD EPYC)."]}}